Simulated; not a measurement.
{"formula": "Sr5Sn2As6", "space_group": "Pbam", "property": "relaxed structure and formation energy", "method": {"name": "r²SCAN+rVV10", "program": "dft", "known_error": "On compounds with a large volume per atom in our tests, it missed measured formation enthalpies by 0.06 eV per atom and volumes by 1.7% on average. Its competing phases and elements may have used any of our builds. Put on one zero, their energies agreed within 0.13 meV per atom in nine of ten, but about one magnetic run in fifty ended in another state."}, "notes": ["A learned potential took the relaxation's first steps, and DFT finished it. No distortion of lower symmetry was looked for, except any that an order of spins or orbitals brings, so the crystal may be unstable against one.", "The values with spin–orbit coupling rest on a further run, with no atom moved. All the others leave it out.", "The hull is built from a list of measured and predicted phases of these elements, in the same method. Most of those were relaxed by a learned potential and then loosely by DFT, which in a few left the potential's cell as it was.", "A label such as Sr1 counts that element's sites, in the structure's order.", "Our list of phases has no other structure of this formula, so none was compared."], "caution": "Some of these results are doubtful; see the notes after them.", "structure": {"cell": {"a": 12.466, "b": 14.123, "c": 4.248}, "sites": [["Sr", "2a", 0, 0, 0], ["Sr", "4g", 0.1213, 0.2417, 0], ["Sr", "4g", 0.1293, 0.5681, 0], ["Sn", "4h", 0.2143, 0.8955, 0.5], ["As", "4g", 0.1315, 0.8039, 0], ["As", "4h", 0.0768, 0.397, 0.5], ["As", "4h", 0.1702, 0.0774, 0.5]], "relaxed_in": "r²SCAN+rVV10", "before_relaxation": {"source": "a measured one from the Crystallography Open Database", "space_group": "Pbam", "cell": {"a": 12.482, "b": 14.137, "c": 4.244}, "sites": [["Sr", "2a", 0, 0, 0], ["Sr", "4g", 0.1211, 0.2416, 0], ["Sr", "4g", 0.1291, 0.5684, 0], ["Sn", "4h", 0.2145, 0.8955, 0.5], ["As", "4g", 0.1317, 0.8043, 0], ["As", "4h", 0.0767, 0.397, 0.5], ["As", "4h", 0.1704, 0.0771, 0.5]]}}, "values": {"formation_energy_eV_per_atom": -1.099, "energy_above_hull_meV_per_atom": 0, "cohesive_energy_eV_per_atom": 3.79, "band_gap_eV": 0.39, "gap_is_direct": false, "least_direct_gap_eV": 0.44, "density_g_per_cm3": 5.0, "volume_Å3_per_atom": 28.76, "magnetic_order": "none", "formation_energy_with_spin_orbit_eV_per_atom": -1.099, "band_gap_with_spin_orbit_eV": 0.38, "least_direct_gap_with_spin_orbit_eV": 0.39, "dimensions_of_bonding": 3, "is_polar": false, "nearest_neighbours_Å": {"Sn–As": 2.6, "Sr–As": 3.1}, "neighbours": {"Sr1": "6 As (4 at 3.19 and 2 at 3.22 Å) [SrAs₆ octahedron, angles 83 to 97°]", "Sr2": "6 As (2 at 3.10, 3 at 3.20 and 1 at 3.22 Å) [SrAs₆ octahedron, angles 83 to 95°]", "Sr3": "7 As (4 at 3.28, 1 at 3.33 and 2 at 3.37 Å)", "Sn": "4 As (1 at 2.60, 1 at 2.63 and 2 at 2.69 Å) [SnAs₄ tetrahedron, angles 102 to 113°]", "As1": "2 Sn at 2.69 Å (104° apart) and 4 Sr (1 at 3.20, 2 at 3.22 and 1 at 3.33 Å)", "As2 and As3": "1 Sn at 2.60 to 2.63 Å and 6 Sr at 3.10 to 3.37 Å"}, "shortest_distances_of_other_pairs_Å": {"Sr–Sn": 3.66, "Sr–Sr": 3.73}, "lowest_mixture_of_other_formulas": [{"formula": "Sr3Sn2As4", "space_group": "P2_1/c", "share_of_atoms": 0.692, "formation_energy_eV_per_atom": -0.987, "structure_is_from": "the Materials Project"}, {"formula": "SrAs", "space_group": "P-62m", "share_of_atoms": 0.308, "formation_energy_eV_per_atom": -1.297, "structure_is_from": "the Materials Project"}], "energy_above_that_mixture_meV_per_atom": -17}, "measured": ["Measured at 150 K: a = 12.482 Å, b = 14.137 Å and c = 4.244 Å (Wang et al., Inorganic Chemistry, 2012; COD 4329210). The relaxed volume is 0.1% smaller. In the measured cell, the relaxed fractional coordinates put every atom within 0.01 Å of its measured place.", "Measured: volume 28.80 Å³/atom (150 K, diffraction)."], "notes_on_the_results": {"notes": ["With a gap as narrow as this crystal's, r²SCAN+rVV10 can put the wrong valley lowest, as it does in Ge.", "Through its 6 As, Sr1 shares faces with 2 Sr, edges with 4 Sr and 4 Sn, and corners with 12 Sr (Sr–As–Sr 124 to 157°). Through its 6 As, Sr2 shares faces with 3 Sr, edges with 3 Sr and 2 Sn, and corners with 11 Sr (Sr–As–Sr 124 to 158°) and 4 Sn. Through its 7 As, Sr3 shares faces with 5 Sr, edges with 4 Sr and 2 Sn, and corners with 9 Sr and 4 Sn. Through its 4 As, Sn shares edges with 6 Sr, and corners with 8 Sr and 2 Sn (Sn–As–Sn 104°).", "The formation energy is relative to fcc Sr (ferromagnetic in r²SCAN+rVV10, unlike the real metal; the moments lower that metal by about 8 meV per Sr atom), grey Sn and grey As.", "The relaxed crystal is itself among the listed phases, one from the Materials Project, and the Materials Project or the COD lists a sample in its space group.", "No moments survive from a start with parallel spins.", "The band gap is indirect, from the zone-boundary point k = (0, 0.5, 0) to Γ. At their nearest, the two edges' k-points lie 0.22 Å⁻¹ apart. The least direct gap lies at Γ. Here k is in the reciprocal axes of the conventional cell.", "In r²SCAN+rVV10, a gap as narrow as this crystal's is often half the real one, or less."]}, "run_times": {"relaxation_and_ground_state": ["The learned potential PET-MAD, first guess at the structure, which DFT may not use (26 atoms): 19 s on 4 vCPUs (Intel Xeon).", "r²SCAN+rVV10 single point, 2 runs (26 atoms): 18 s (12 k-points, spin-polarised) and 19 s (81 k-points) on 16 vCPUs (AMD EPYC).", "r²SCAN+rVV10 single point (26 atoms, 20 k-points): 27 s on 4 vCPUs (AMD EPYC).", "r²SCAN+rVV10 relaxation (26 atoms, 24 k-points, 5 steps): 19 s on 16 vCPUs (AMD EPYC).", "r²SCAN+rVV10 single point with band energies, 3 runs (26 atoms, 32 k-points): from 18 s (bands at 7 k-points) to 42 s (bands at 71 k-points) on 16 vCPUs (AMD EPYC), summing to 80 s.", "r²SCAN+rVV10+SOC single point with band energies (26 atoms, 20 k-points, bands at 14 k-points): 48 s on 16 vCPUs (AMD EPYC).", "Together these used 52 vCPU-minutes."]}}